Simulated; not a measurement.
{"step": "C2H2* → 2 CH*", "face": "θ-CuAl₂(001)", "about": "Part of a network of reactions for the thermal atomic layer deposition of CuAl2 on itself. The slab was cut from the crystal at rev-vdW-DF2's lattice (a = 6.044, c = 4.870 Å), and is 7.1 Å thick, with its lowest 55% of atoms held and Al outermost. In rev-vdW-DF2 it had the lowest surface energy of 29 endings of 9 low-index faces that aren't polar, each in its smallest cell, at chemical potentials midway between those of the film's equilibria with its two neighbouring solids. In rev-vdW-DF2's tests of this slab with Cl, CO and an adatom, a finer k-mesh than the energies' moved an energy of adsorption by up to 0.07 eV (5.8%), a wider cell (where the site was the same) by 0.02 eV (1.8%), and more held layers by 0.10 eV (8.0%), where the percentages are of those energies' mean size. The film is taken to be this form of the crystal, though it may grow in another, or be amorphous.", "method": "Plane-wave PAW DFT in our DFT code. rev-vdW-DF2 made the structures and vibrations, from starts that learned potentials proposed, and r²SCAN+rVV10, optB88-vdW and RPBE are single points on those structures. optB88-vdW is close kin to rev-vdW-DF2, so their agreement shows little, and RPBE has no dispersion, so it binds large fragments too weakly. A star marks what is adsorbed. Each fragment is alone in its cell on a clean face, where a film that grows is crowded and rough. Energies are electronic, with no zero-point energy unless they say so. The slab is Al64Cu24, with its lowest 48 atoms held, in a cell of 1.46 nm² by 22.5 Å, with a dipole correction. Its k-mesh is 3×3 for structures and 3×3 for energies, which are extrapolated from a Gaussian smearing of 0.2 eV. Each energy had a search for lower electronic states. rev-vdW-DF2's also tested for a magnet, and the other methods have spin only where it found one. Wavenumbers are with the slab held still, so by the reduced mass the stretch of a bond to one of its atoms is too low, by up to about half where that atom is much the lighter. Reactants and products are each at their lowest found, and apart, from runs that aren't among those timed here. Free molecules and solids were relaxed in rev-vdW-DF2 too, in cells and meshes of their own, and each method has one cutoff for them and the slab. Atoms count as bonded within 1.22 times the sum of their covalent radii plus 0.1 Å, and hollows of different stacking aren't told apart.", "search": "The learned potential PET-MAD began 18 scans and 40 guesses with the bonds half made, and refined the lowest, which it also tried at 24 other places. Another learned potential climbed from 32 copies of the lowest tops. DFT tried 2 of the lowest paths, and a lower one may exist. Moves between sites and conformers are taken to be faster than the step. One calculator jumped between all these structures, which is the likely cause of any warning on its trajectory's energy.", "known_errors": ["Against 15 barriers of small molecules on Ru, Rh, Ir and NiAl, derived from measurements (three are those of functionals that match molecular beams, one of them RPBE), the mean absolute error was 0.41 eV (46% of the mean size) in rev-vdW-DF2, 0.50 (55%) in r²SCAN+rVV10, 0.35 (39%) in optB88-vdW and 0.16 (18%) in RPBE. On average rev-vdW-DF2 put the 7 from the gas 0.56 eV (77%) too low, the 5 splittings on the surface 0.29 eV (31%) too low and the 3 recombinations 0.28 eV (22%) too high. In rev-vdW-DF2, 29 differences between them of over 0.2 eV (0.87 on average) were 58% off, and 86% had the right sign. So rev-vdW-DF2 missed our pass mark (0.2 eV and 25%, with differences under 50% off and 85% right in sign). RPBE met it. Trends between faces are barely tested. No measured case had a halogen, a precursor or a large ligand, or was on Mo or a silicide.", "A random 162 steps were searched again on PET-MAD alone, about three times as hard and from another seed. In rev-vdW-DF2 its top was over 0.1 eV lower (about 14% of a typical barrier) in 24, and that much higher in 11. Only 10 of the lower ones were converged saddles that lead to the products, and those were at most 0.5 eV lower.", "As a test of the program alone, VASP made r²SCAN+rVV10 single points on the same structures for 1099 steps of smaller fragments without spin. Its barriers differed from our DFT code's by a mean 0.004 eV (0.6% of their mean size), and by at most 0.03."], "outcome": "The top is a saddle that was converged on DFT's forces, with a negative curvature along its mode. DFT relaxations from its two sides gave the structures before and after it. Those could stop at 0.05 eV/Å, so either may be a shelf and no true minimum.", "top_above_the_reactants_eV": {"rev-vdW-DF2": 1.23, "r²SCAN+rVV10": 1.29, "optB88-vdW": 1.19, "RPBE": 1.34, "range": "0.15 eV, 12% of their mean size (0.10 eV without RPBE)"}, "top_above_the_free_molecule_eV": {"rev-vdW-DF2": -0.99, "r²SCAN+rVV10": -1.18, "optB88-vdW": -1.06, "RPBE": -0.4, "range": "0.78 eV, 86% of their mean size (0.19 eV without RPBE)", "signs": "agree"}, "reaction_energy_eV": {"rev-vdW-DF2": -0.8, "r²SCAN+rVV10": -0.84, "optB88-vdW": -0.92, "RPBE": -0.84, "range": "0.12 eV, 14% of their mean size (0.12 eV without RPBE)", "signs": "agree"}, "rates": {"about": "By transition-state theory, at kT/h over the highest in free energy of the top and the two sides, with no tunnelling, diffusion or count of equivalent paths. Where two fragments meet, a constant is per site, and is to be multiplied by both coverages. The adsorbate's atoms vibrate harmonically on a rigid slab, with imaginary modes and those under 50 cm⁻¹ raised to that, which understates the entropy of what is loosely bound.", "°C": [200, 300, 400], "forward": {"rev-vdW-DF2_zero_point_change_to_the_top_eV": -0.08, "rev-vdW-DF2_prefactor_over_the_top_at_300_°C_per_s": "5.1e+12", "log10_rate_constant_per_s": {"rev-vdW-DF2": [0.5, 2.6, 4.2], "r²SCAN+rVV10": [-0.2, 2.1, 3.7], "optB88-vdW": [0.9, 3.0, 4.5], "RPBE": [-0.7, 1.7, 3.4], "range": [1.6, 1.3, 1.1], "range_without_RPBE": [1.1, 0.9, 0.8]}}, "backward": {"rev-vdW-DF2_zero_point_change_to_the_top_eV": -0.03, "rev-vdW-DF2_prefactor_over_the_top_at_300_°C_per_s": "1.1e+13", "log10_rate_constant_per_s": {"rev-vdW-DF2": [-8.3, -4.6, -1.9], "r²SCAN+rVV10": [-9.4, -5.4, -2.6], "optB88-vdW": [-9.1, -5.2, -2.5], "RPBE": [-10.0, -5.9, -3.1], "range": [1.7, 1.3, 1.2], "range_without_RPBE": [1.1, 0.8, 0.7]}}, "from_the_gas": {"about": "Of an ideal gas that is trapped at every collision, and then either leaves or takes this step, on 15 sites a nm².", "collisions_per_site_and_s_at_10_Pa": [16000.0, 14000.0, 13000.0], "log10_chance_per_collision": {"rev-vdW-DF2": [0.0, 0.0, 0.0], "r²SCAN+rVV10": [0.0, 0.0, 0.0], "optB88-vdW": [0.0, 0.0, 0.0], "RPBE": [-0.1, -0.4, -0.8], "range": [0.1, 0.4, 0.8], "range_without_RPBE": [0.0, 0.0, 0.0]}}}, "in_rev-vdW-DF2": {"apart": {"C2H2*": "C to 2 Al (×2)", "CH*": "C to 3 Al"}, "along_the_path": {"before": {"eV_against_the_top_on_the_structures_mesh": -1.21, "parting_C1–C3_Å": 1.51, "bonded": "C to 2 Al (×2)"}, "top": {"eV_against_the_top_on_the_structures_mesh": 0.0, "parting_C1–C3_Å": 2.19, "bonded": "C to 2 Al and 1 Cu; C to 3 Al"}, "after": {"eV_against_the_top_on_the_structures_mesh": -1.02, "parting_C1–C3_Å": 3.35, "bonded": "C to 2 Al and 1 Cu; C to 3 Al"}}, "at_the_top": {"bonds_to_the_slab_Å": {"C1–Al(s)": [1.97, 1.98], "C1–Cu(s)": [2.2], "C3–Al(s)": [1.98, 2.03, 2.16]}, "own_bonds_Å": {"C1–H2": 1.11, "C3–H4": 1.1}, "bader_charge_e": -2.98, "bader_charges_e": {"C1": -1.35, "H2": 0.03, "C3": -1.71, "H4": 0.05}, "work_function_eV": {"clean": 4.06, "with_it": 3.98}, "d_band_centre_of_the_bonded_atoms_when_clean_eV": -3.8, "largest_move_of_a_slab_atom_Å": 0.72, "wavenumbers_cm-1": "352i 225 397 467 509 577 703 737 785 851 2932 3017", "structure_Å": "C1 0.00 0.00 0.94; H2 -0.48 0.22 1.91; C3 2.08 0.59 1.25; H4 2.07 0.46 2.34; Cu(s) -1.13 0.35 -0.92; Al(s) -0.09 -1.83 0.20; Al(s) 0.72 1.70 0.22; Al(s) 2.85 -0.76 0.04; Al(s) 3.48 1.99 0.37"}}, "notes": ["No barrier was sought between the gas and its adsorbed state."], "doubts": ["Some of these results are doubtful; see the notes after them."], "notes_on_the_results": {"doubts": ["The top moves distant atoms of the slab by up to 0.48 Å, so its energy may include a change of the face itself."]}, "run_times": ["a search for a fragment's poses with the learned potential PET-MAD (92 atoms): 140 s on 16 vCPUs (AMD EPYC).", "a search for a step's saddles with the learned potential PET-MAD (92 atoms): 380 s on 16 vCPUs (AMD EPYC).", "rev-vdW-DF2 search for a saddle and its ends in our DFT code, with the learned potential PET-MAD choosing the steps (92 atoms): 1,152 s on 16 vCPUs (AMD EPYC).", "rev-vdW-DF2 relaxation of a slab in our DFT code (88 atoms): 45 s on 16 vCPUs (AMD EPYC).", "rev-vdW-DF2 single point on a slab in our DFT code, with a search for lower electronic states, 3 runs (88 to 92 atoms): 23 to 292 s each on 16 vCPUs (AMD EPYC).", "r²SCAN+rVV10 single point on a slab in our DFT code, with a search for lower electronic states, 2 runs (88 to 92 atoms): 96 to 169 s each on 16 vCPUs (AMD EPYC).", "optB88-vdW single point on a slab in our DFT code, with a search for lower electronic states, 2 runs (88 to 92 atoms): 29 to 57 s each on 16 vCPUs (AMD EPYC).", "RPBE single point on a slab in our DFT code, with a search for lower electronic states, 2 runs (88 to 92 atoms): 28 to 42 s each on 16 vCPUs (AMD EPYC).", "searches for saddles and their ends with a learned potential, and not DFT (92 atoms): 19 s on one shared H100.", "rev-vdW-DF2 force constants of an adsorbate by finite differences in our DFT code (92 atoms): 596 s on 16 vCPUs (AMD EPYC)."]}